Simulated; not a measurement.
{"formula": "CeRu4Sb12", "space_group": "Im-3", "property": "relaxed structure and ground state", "method": {"name": "PBEsol", "program": "dft", "in_general": "The crystal is relaxed with density functional theory in a plane-wave PAW code, using PBEsol, a GGA functional, with spin. DFT starts from a learned potential's guess (PET-MAD or PET-OMat) where that lies near the starting structure, and from the starting structure too where the guess goes far. A few collinear magnetic orders are tried wherever a moment survives, and the relaxation keeps the starting symmetry unless such an order lowers it. All this is at 0 K, for perfectly ordered crystals, without zero-point energy, spin–orbit coupling, a Hubbard U or long-range dispersion forces."}, "notes": ["Ce's 4f electrons are in the valence. Functionals often place such levels poorly, and we haven't tested PBEsol on them."], "structure": {"cell": {"a": 9.25}, "sites": [["Ce", "2a", 0, 0, 0], ["Ru", "8c", 0.25, 0.25, 0.25], ["Sb", "24g", 0, 0.1578, 0.3388]], "relaxed_in": "PBEsol", "starting_structure": "a calculated one from the Materials Project", "before_relaxation": {"space_group": "Im-3", "cell": {"a": 9.377}, "sites": [["Ce", "2a", 0, 0, 0], ["Ru", "8c", 0.25, 0.25, 0.25], ["Sb", "24g", 0, 0.158, 0.3383]]}}, "values": {"volume_Å3_per_atom": 23.28, "density_g_per_cm3": 8.42, "formation_energy_eV_per_atom": -0.344, "band_gap_eV": 0.18, "least_direct_gap_eV": 0.18, "magnetic_order": "antiferromagnetic", "net_spin_moment_μB_per_formula_unit": 0.0, "largest_atomic_spin_moment_μB": 0.39}, "notes_on_the_results": {"notes": ["Relaxed CeRu₄Sb₁₂: space group Im-3, 17 atoms in the primitive cell, 23.28 Å³ per atom, 8.42 g/cm³", "Neighbours: Ce has 12 Sb at 3.46 Å [distorted icosahedron]. Ru has 6 Sb at 2.60 Å [octahedron, angles 85 to 95°]. Sb has 2 Ru at 2.60 Å (126° apart), 2 Sb at 2.92 and 2.98 Å and 1 Ce at 3.46 Å.", "Formation energy: −0.344 eV per atom, from fcc Ce (space group Fm-3m), hcp Ru (space group P6_3/mmc) and rhombohedral Sb (space group R-3m).", "Magnetism: antiferromagnetic, with no net moment. Spins are opposed in all of the Ce–Ce pairs at 8.01 Å and in none at 9.25 Å. The spins form alternating (100) layers, 4.6 Å apart. The moments within atomic spheres, whose radii are about 0.4 of each atom's shortest bond and so grow with it, are Ce ±0.39 μB.", "This is the lowest state found from five collinear starts. On the structure relaxed from parallel spins, rougher runs with fewer k-points give the states these energies in meV per Ce, by the share of Ce–Ce pairs that are opposed: this order (all at 8.01 Å), −0.7; no moments, 0. With the full k-points, and relaxed only where that promised a gain, this state lies 1.1 meV per Ce below the state without moments. This order promised next to none, so its structure is the one to which the parallel start relaxed.", "Band gap (PBEsol): 0.18 eV, direct. That is in the zone of the magnetic cell, which is twice as large as the crystal's primitive cell and folds its bands."]}, "run_times": {"this_calculation": ["PBEsol single point, 11 runs: from 6 s (17 atoms, 3×3×3 k-mesh, light settings) to 75 s (34 atoms, 16 k-points, spin-polarised, light settings) on 4 vCPUs, summing to 3.8 min.", "PBEsol single point, 7 runs (spin-polarised): from 43 s (17 atoms, 3×3×3 k-mesh, light settings) to 6.3 min (34 atoms, 54 k-points) on 16 vCPUs, summing to 18 min.", "PBEsol relaxation, 4 runs (17 atoms, 5×5×5 k-mesh, spin-polarised): from 29 s (2 steps) to 2.5 min (6 steps) on 16 vCPUs, summing to 5.3 min.", "PBEsol single point with band energies, 4 runs (34 atoms, 54 k-points, spin-polarised): from 81 s (bands at 6 k-points) to 4.4 min (bands at 15 k-points) on 16 vCPUs, summing to 12 min.", "Together these used 9.5 vCPU-hours."]}}